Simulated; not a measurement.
{"formula": "TiCuSn", "space_group": "I4/mmm", "property": "relaxed structure and formation energy", "method": {"name": "r²SCAN", "program": "dft", "known_error": "On alloys and other crystals with few anions or none in our tests, it missed measured formation enthalpies by 0.05 eV per atom and volumes by 1.5% on average. Its competing phases and elements may have used any of our builds. Put on one zero, their energies agreed within 0.13 meV per atom in nine of ten, but about one magnetic run in fifty ended in another state."}, "notes": ["A learned potential took the relaxation's first steps, and DFT finished it. No distortion of lower symmetry was looked for, except any that an order of spins or orbitals brings, so the crystal may be unstable against one.", "The values with spin–orbit coupling rest on a further run, with no atom moved. All the others leave it out.", "The hull is built from a list of measured and predicted phases of these elements, in the same method. Most of those were relaxed by a learned potential and then loosely by DFT, which in a few left the potential's cell as it was.", "In our tests the cohesive energies of 22 transition metals missed by 0.4 eV per atom on average, and a compound carries its elements' errors in proportion.", "The states at the Fermi level are averaged over about 0.1 eV.", "The formation energy is relative to ω-Ti (lower in r²SCAN than its usual form), fcc Cu and grey Sn.", "r²SCAN puts grey tin, the reference for Sn, about 0.1 eV per atom too far below white tin, the metal (against the real difference in Mehl et al., arXiv:2010.07168). So a metal's formation energy can be about 0.1 eV too high for each Sn atom, as our fit to measured intermetallics also finds, with a wide scatter. That changes its energy above the hull only where elemental Sn is a competing phase."], "structure": {"cell": {"a": 3.897, "c": 13.628}, "sites": [["Ti", "4e", 0, 0, 0.16], ["Cu", "4c", 0, 0.5, 0], ["Sn", "4e", 0, 0, 0.3649]], "relaxed_in": "r²SCAN", "before_relaxation": {"source": "a guess, made by putting other elements into a known structure and scaling its cell", "space_group": "I4/mmm", "cell": {"a": 3.843, "c": 13.738}, "sites": [["Ti", "4e", 0, 0, 0.1698], ["Cu", "4c", 0, 0.5, 0], ["Sn", "4e", 0, 0, 0.373]]}}, "values": {"formation_energy_eV_per_atom": -0.174, "energy_above_hull_meV_per_atom": 71, "cohesive_energy_eV_per_atom": 4.12, "band_gap_eV": 0.0, "states_at_fermi_level_per_eV_per_atom": 0.4, "unenhanced_sommerfeld_coefficient_mJ_per_K2_per_mol_of_atoms": 0.94, "density_g_per_cm3": 7.39, "volume_Å3_per_atom": 17.24, "magnetic_order": "none", "formation_energy_with_spin_orbit_eV_per_atom": -0.175, "band_gap_with_spin_orbit_eV": 0.0, "states_at_fermi_level_with_spin_orbit_per_eV_per_atom": 0.4, "dimensions_of_bonding": 3, "is_polar": false, "nearest_neighbours_Å": {"Cu–Sn": 2.68, "Ti–Sn": 2.78}, "neighbours": {"Ti": "5 Sn (4 at 2.78 and 1 at 2.79 Å) and 4 Cu at 2.92 Å", "Cu": "4 Sn at 2.68 Å, 4 Cu at 2.76 Å and 4 Ti at 2.92 Å [cuboctahedron]", "Sn": "4 Cu at 2.68 Å and 5 Ti (4 at 2.78 and 1 at 2.79 Å)"}, "shortest_distances_of_other_pairs_Å": {"Sn–Sn": 3.68, "Ti–Ti": 3.69}, "lowest_mixture_of_other_formulas": [{"formula": "Ti6Sn5", "space_group": "P6_3/mmc", "share_of_atoms": 0.458, "formation_energy_eV_per_atom": -0.397, "structure_is_from": "the Materials Project"}, {"formula": "Cu", "share_of_atoms": 0.333}, {"formula": "Ti2Sn3", "space_group": "Cmce", "share_of_atoms": 0.208, "formation_energy_eV_per_atom": -0.303, "structure_is_from": "the Materials Project"}], "energy_above_that_mixture_meV_per_atom": 71}, "notes_on_the_results": {"notes": ["Another structure of this formula, one from the Materials Project in space group P6_3mc, lies 62 meV per atom below the crystal. That structure has a formation energy of −0.237 eV per atom and 16.8 Å³ per atom, and is listed with 6 atoms in its primitive cell. On its own mesh of k-points, that structure's gap is zero in r²SCAN. The Materials Project or the COD lists a sample in that space group.", "No lower state came from starting with parallel or opposed spins."]}, "run_times": {"relaxation_and_ground_state": ["The learned potential PET-MAD, first guess at the structure, which DFT may not use (6 atoms): 9 s on 4 vCPUs (AMD EPYC).", "r²SCAN single point, 12 runs: from 4 s (6 atoms, 392 k-points, light settings) to 61 s (12 atoms, 196 k-points, spin-polarised, light settings) on 4 vCPUs, summing to 3.0 min.", "r²SCAN relaxation (6 atoms, 400 k-points, 4 steps): 7 s on 4 vCPUs (AMD EPYC).", "r²SCAN single point with band energies (6 atoms, 400 k-points, bands at 184 k-points): 14 s on 4 vCPUs (Intel Xeon).", "r²SCAN single point with density of states (6 atoms, 243 k-points, 1,944-point k-mesh for the density of states): 43 s on 4 vCPUs (Intel Xeon).", "r²SCAN+SOC single point with density of states (6 atoms, 243 k-points, 1,944-point k-mesh for the density of states): 10 s on 16 vCPUs (Intel Xeon).", "Together these used 20 vCPU-minutes."]}}